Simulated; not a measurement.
{"formula": "Hg2SnS", "space_group": "P2_1/m", "property": "electric field gradients and quadrupole couplings", "method": {"name": "r²SCAN+rVV10", "program": "dft", "known_error": "These runs use's own PAW data, which differ from the ground state's."}, "notes": ["The gradients are for atoms at rest. Vzz is the tensor's principal value of largest size. A coupling is the size of eQVzz/h, for the isotope's tabulated quadrupole moment Q (Stone, IAEA, INDC(NDS)-0833, 2021). A site's number counts its element's sites in the structure's order.", "Spin–orbit coupling is left out, which can move the gradients at and beside Hg and Sn. In our tests it moved some heavy elements' by next to nothing, and Bi's in Bi₂Se₃ by over half."], "caution": "Some of these results are doubtful; see the notes after them.", "structure": {"cell": {"a": 4.249, "b": 4.044, "c": 12.113, "beta": 101.66}, "sites": [["Hg", "2e", -0.015, 0.25, 0.1025], ["Hg", "2e", 0.4878, 0.25, 0.8529], ["Sn", "2e", 0.8891, 0.25, 0.624], ["S", "2e", 0.704, 0.25, 0.405]], "relaxed_in": "r²SCAN+rVV10", "starting_structure": "a calculated one from the Alexandria database"}, "values": {"sites": {"Hg1": {"Vzz_1e21_V_per_m2": 13.4, "asymmetry": 0.0, "Vzz_axis": "at 83° to its shortest bond (to Hg)", "isotope": "201Hg", "quadrupole_coupling_size_MHz": 125, "highest_NQR_line_MHz": 62.7}, "Hg2": {"Vzz_1e21_V_per_m2": 16.2, "asymmetry": 0.27, "Vzz_axis": "at 78° to its shortest bond (to Hg)", "isotope": "201Hg", "quadrupole_coupling_size_MHz": 152, "highest_NQR_line_MHz": 76.8}, "Sn": {"Vzz_1e21_V_per_m2": -16.4, "asymmetry": 0.02}, "S": {"Vzz_1e21_V_per_m2": 0.92, "asymmetry": 1.0, "isotope": "33S", "quadrupole_coupling_size_MHz": 1.54, "highest_NQR_line_MHz": 0.888}}}, "ground_state": {"method": "r²SCAN+rVV10", "program": "dft", "energy_above_hull_meV_per_atom": null, "magnetic_order": "none"}, "notes_on_the_results": {"notes": ["At Sn and S, a coarser mesh of k-points may change the gradient by up to a quarter, or by 0.04 × 10²¹ V/m² where it is small.", "We haven't compared a gradient at Hg1 and Hg2 with measurement, so the known error doesn't cover it.", "Where the asymmetry is near 1, Vzz's sign and axis say little.", "The remaining notes are on the crystal's structure and ground state.", "The crystal's relaxation moved far from the starting structure.", "We don't give the energy above the hull, which is in doubt."]}, "run_times": {"this_property": ["r²SCAN+rVV10 single point with electric field gradients (8 atoms, 2,100 k-points): 65 s on 16 vCPUs (Intel Xeon).", "r²SCAN+rVV10 single point with electric field gradients on a coarser k-mesh as a check (8 atoms, 960 k-points): 2.6 min on 4 vCPUs (Intel Xeon).", "Together these used 28 vCPU-minutes."]}}